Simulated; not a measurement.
{"reaction": "[ZnCl(SH)]2 → 2 ZnCl(SH)", "what": "Splitting the dimer of chloro(sulfanyl)zinc, in the gas", "ligands": {"SH": "sulfanyl"}, "about": "Each species is calculated as one uncharged molecule in vacuum, in its lowest form found, whatever its form in a real solid, liquid or vapour. Molecules are chosen to fill series, and some have never been made.", "series": ["Splitting the dimer of Zn(SH)Z, in the gas", "Splitting the dimer of ZnClZ, in the gas"], "method": {"program": "The DFT code, in Gaussian basis sets, with all electrons and scalar relativity (X2C).", "structures": "Shapes, conformers and spins were searched with the learned potential OrbMol-v2. The lowest few of each spin were then relaxed in PBE0-D3(BJ), which also gave the harmonic vibrations. That used x2c-TZVPPall on C and H, and the energies' basis on other atoms.", "energies": "Single points on those structures, each with a search for lower electronic states, in x2c-TZVPPall (quadruple zeta from K on) with added diffuse functions, and with no counterpoise correction. Open shells are unrestricted, and so is a singlet where that lowers it. Each species has the spin that is lowest in ωB97M-V, which is the main method. ωB97M(2) is a double hybrid.", "CCSD(T)": "On restricted Hartree–Fock orbitals, in x2c-TZVPPall, plus MP2's change on going to x2c-QZVPPall with added diffuse functions. Hf to Hg instead have cc-pwCVTZ-PP and cc-pwCVQZ-PP, with core potentials. The valence is correlated, with any shells just under it, and the rest is frozen. It isn't extrapolated to a complete basis.", "thermal_terms": "An ideal gas at 1 bar, of rigid rotors with PBE0-D3(BJ)'s unscaled harmonic vibrations. The entropy of modes under about 100 cm⁻¹ is damped by Grimme's formula. Only one conformer counts, so entropies and free energies of floppy molecules are rough. All the methods share these terms, and the spin–orbit shift.", "charges_and_bond_orders": "Intrinsic charges and spin populations come from the DFT code's own form of intrinsic atomic orbitals, and bond orders are Wiberg–Mayer indices in similar orbitals.", "spin_orbit_coupling": "Only degenerate radicals' first-order lowering is counted, from their PBE0 orbitals, or for a free atom from the DFT code's built-in PBE atom."}, "check_against_measurements": "This reaction counts as unchecked, as the check had too few cases like it. On 20 measured enthalpies of splitting dimers (halides of Li, Na, K, Al, Ga, In, Sn and Fe, and Al2Me6), ωB97M-V is off by a mean of 5 kJ/mol (3.1%), and passes the marks that were set beforehand.", "check_of_the_search": "Of 139 random reactions that were searched again, with 2.5 times the effort and other random starts, 0 of 263 species and 2 of 32 saddles came out over 4 kJ/mol lower. The largest fall in a barrier was 41 kJ/mol (13%). The reaction enthalpies moved by a mean of 0.1 kJ/mol (0.04%). That leaves out 1 whose repeat hadn't ended.", "products_less_reactants": {"enthalpy_at_298_K_kJ_per_mol": {"ωB97M-V": 94.6, "PBE0-D3(BJ)": 103.1, "r²SCAN-D4": 102.3, "ωB97M(2)": 97.1, "CCSD(T)": 99.1}, "agreement": "The 5 values agree on its sign. They span 8 kJ/mol, or 9% of ωB97M-V's.", "its_parts_kJ_per_mol": {"ωB97M-V electronic energy": 100.2, "spin–orbit shift": 0.0, "PBE0-D3(BJ) zero-point energy": -5.9, "heating to 298 K": 0.3}, "PBE0-D3(BJ)_entropy_at_298_K_J_per_mol_K": 172, "ωB97M-V_Gibbs_energy_at_1_bar_kJ_per_mol": {"298 K": 43, "500 K": 7, "700 K": -29}, "D3(BJ)_dispersion's_part_of_PBE0's_value_kJ_per_mol": 16.3}, "ceilings_on_the_rate": {"method": "A rough ceiling, as no path was searched: the equilibrium constant, times the rate at which the two products would rejoin if every collision of hard spheres 5 Å across did so, and at most kT/h. A barrier to rejoining, a change of spin or the need to line up makes the real rate lower, perhaps by powers of ten. It's the forward rate alone, in the high-pressure limit, so a small molecule at a reactor's pressure can be far slower, and a surface far faster. The rates aren't checked against measurements, and an error of 10 kJ/mol changes one 8-fold at 300 °C. The methods share their entropies, whose error can be tenfold too, and isn't in the spread.", "200 °C": {"log10_of_the_rate_per_s": {"ωB97M-V": 8.1, "PBE0-D3(BJ)": 7.2, "r²SCAN-D4": 7.2, "ωB97M(2)": 7.8, "CCSD(T)": 7.6}, "spread_across_methods_in_powers_of_ten": 0.9, "in_ωB97M-V": {"set_by": "the products' parting", "ΔH_kJ_per_mol": 92, "log10_of_the_prefactor_of_exp(−ΔH/RT)_per_s": 18.2}}, "300 °C": {"log10_of_the_rate_per_s": {"ωB97M-V": 9.9, "PBE0-D3(BJ)": 9.1, "r²SCAN-D4": 9.2, "ωB97M(2)": 9.7, "CCSD(T)": 9.5}, "spread_across_methods_in_powers_of_ten": 0.8, "in_ωB97M-V": {"set_by": "the products' parting", "ΔH_kJ_per_mol": 90, "log10_of_the_prefactor_of_exp(−ΔH/RT)_per_s": 18.1}}, "400 °C": {"log10_of_the_rate_per_s": {"ωB97M-V": 11.2, "PBE0-D3(BJ)": 10.5, "r²SCAN-D4": 10.6, "ωB97M(2)": 11.0, "CCSD(T)": 10.8}, "spread_across_methods_in_powers_of_ten": 0.7, "in_ωB97M-V": {"set_by": "the products' parting", "ΔH_kJ_per_mol": 89, "log10_of_the_prefactor_of_exp(−ΔH/RT)_per_s": 18.0}}}, "species": [{"species": "[ZnCl(SH)]2", "name": "chloro(sulfanyl)zinc dimer", "formula": "H2Cl2S2Zn2", "spin": "singlet", "starts_relaxed": {"by the learned potential": 64, "by DFT, until clearly higher": 8}, "in_PBE0-D3(BJ)": {"bonds_to_the_centre": [{"ligand": "Cl", "count": 2, "distances_Å": {"Zn–Cl": 2.11}, "bond_order": 0.45, "relaxed_force_constant_N_per_m": 231, "ligand's_intrinsic_charge_e": -0.71}, {"ligand": "SH", "count": 2, "binds": "bridging", "distances_Å": {"Zn–S": [2.339, 2.339]}, "sum_of_those_bonds'_orders": 0.66, "ligand's_intrinsic_charge_e": -0.59}], "angles_degrees": {"Cl–Zn–S": [132], "S–Zn–S": [95]}, "distance_between_the_centres_Å": 2.966, "bond_order_between_the_centres": 0.0, "centre's_charge_e": {"intrinsic": 1.3, "Bader": 1.02}, "dipole_moment_D": 1.21, "highest_filled_level_eV": -8.24, "orbital_gap_eV": 6.55, "zero_point_energy_kJ_per_mol": 58.8, "entropy_at_298_K_J_per_mol_K": 435, "strongest_harmonic_infrared_bands_[cm⁻¹,km/mol]": [[290, 61], [415, 119], [430, 21], [561, 25], [2707, 24]], "atoms_Å": "Zn 0.000 0.000 0.000; Cl -0.381 -1.455 1.480; S -1.080 0.531 -2.006; H -1.139 -0.701 -2.537; Zn 1.142 1.038 -2.533; Cl 2.238 0.927 -4.331; S 1.770 1.494 -0.327; H 2.790 0.627 -0.222"}}, {"species": "ZnCl(SH)", "name": "chloro(sulfanyl)zinc", "formula": "HClSZn", "spin": "singlet", "starts_relaxed": {"by the learned potential": 24, "by DFT, until clearly higher": 3}, "in_PBE0-D3(BJ)": {"bonds_to_the_centre": [{"ligand": "Cl", "count": 1, "distances_Å": {"Zn–Cl": 2.078}, "bond_order": 0.47, "relaxed_force_constant_N_per_m": 260, "ligand's_intrinsic_charge_e": -0.69}, {"ligand": "SH", "count": 1, "distances_Å": {"Zn–S": 2.135}, "bond_order": 0.63, "relaxed_force_constant_N_per_m": 228, "ligand's_intrinsic_charge_e": -0.57}], "angles_degrees": {"Cl–Zn–S": [179]}, "centre's_charge_e": {"intrinsic": 1.26, "Bader": 0.98}, "dipole_moment_D": 1.18, "highest_filled_level_eV": -7.77, "orbital_gap_eV": 6.39, "zero_point_energy_kJ_per_mol": 26.4, "entropy_at_298_K_J_per_mol_K": 304, "strongest_harmonic_infrared_bands_[cm⁻¹,km/mol]": [[105, 18], [349, 1], [495, 65], [668, 2], [2697, 3]], "atoms_Å": "Zn 0.000 0.000 0.000; Cl 0.934 -1.739 -0.650; S -0.976 1.790 0.634; H -0.421 1.736 1.858"}}], "notes_on_the_results": {"remarks": ["The dimer is bridged by 2 SH."]}, "run_times": ["search over shapes, conformers and spins, with the learned potential OrbMol-v2, 2 runs (4 to 8 atoms): 24 to 90 s each on 4 vCPUs (AMD EPYC, Intel Xeon).", "PBE0-D3(BJ) relaxations and vibrations, in the DFT code, 2 runs (4 to 8 atoms): 96 to 1,370 s each on 4 vCPUs (AMD EPYC).", "single points in four functionals, with PBE0's charges and bond orders, in the DFT code, 2 runs (4 to 8 atoms): 38 to 170 s each on 4 vCPUs (AMD EPYC).", "CCSD(T) in a triple-zeta basis, and MP2 in a quadruple-zeta one, in the DFT code (8 atoms): 208 s on 16 vCPUs (AMD EPYC).", "CCSD(T) in a triple-zeta basis, and MP2 in a quadruple-zeta one, in the DFT code (4 atoms): 12 s on 8 vCPUs (AMD EPYC)."]}